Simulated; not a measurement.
{"material": "amorphous Si₈₇Mg₁₃ oxynitride with 80% N", "nominal_atomic_percent": {"Mg": 5.57, "N": 45.75, "O": 11.44, "Si": 37.25}, "how_its_cells_were_made": "The learned potential PET-MAD-S 1.6 cooled 6 melts of about 100 atoms (starting temperature 3800 to 4300 K) at 83 to 95 K/ps, with its pressure corrected to DFT's, to 45% of their starting temperature, and then to 300 K in a few ps. VASP, in r²SCAN+rVV10 without spin, then relaxed each glass's atoms and volume at 0 K. Springs kept the hot anions from pairing. So fast a quench leaves more disorder than a real glass has, and the composition may really crystallise or unmix.", "cell": "Number 1 of 6. One cell's values scatter about the glass's.", "atoms_in_the_cell": {"Mg": 6, "N": 46, "O": 11, "Si": 37}, "structure": {"method": "A learned potential's quench, last relaxed in r²SCAN+rVV10 by our DFT code.", "cubic_cell_side_angstrom": 10.672, "positions_angstrom": {"Mg": [[5.32, 3.58, 9.65], [4.27, 7.08, 8.58], [0.91, 5.84, 2.42], [4.95, 5.74, 6.12], [0.83, 3.58, 8.83], [6.82, 2.61, 2.17]], "N": [[4.94, 1.83, 6.21], [0.59, 8.25, 10.65], [6.4, 6.1, 4.71], [0.06, 6.46, 6.9], [7.79, 2.23, 7.07], [9.2, 9.74, 8.11], [1.11, 10.48, 8.3], [9.15, 9.47, 2.79], [7.96, 6.8, 2.2], [0.65, 7.09, 4.06], [4.6, 10.09, 1.77], [10.21, 5.81, 0.92], [6.93, 8.15, 8.49], [1.97, 8.2, 8.17], [5.35, 1.71, 3.27], [4.9, 10.08, 4.67], [3.64, 4.14, 5.43], [0.06, 9.23, 5.83], [7.82, 8.73, 0.1], [1.19, 9.41, 2.7], [9.1, 5.66, 4.97], [7.93, 8.32, 5.67], [6.47, 10.44, 7.1], [10.02, 4.28, 2.91], [8.5, 0.03, 5.25], [0.33, 1.28, 3.07], [2.89, 1.48, 4.8], [2.57, 9.67, 0.07], [4.82, 7.85, 10.47], [2.41, 9.02, 5.52], [4.19, 7.96, 3.7], [2.35, 3.1, 7.45], [1.19, 4.71, 5.26], [7.52, 4.49, 2.76], [4.9, 7.96, 6.6], [7.45, 3.98, 9.31], [9.76, 1.89, 9.31], [1.11, 5.69, 9.33], [9.37, 6.95, 9.15], [6.81, 9.04, 2.99], [8.92, 2.64, 4.48], [8.77, 2.14, 1.62], [5.4, 10.18, 9.9], [5.32, 2.04, 0.6], [7.83, 5.88, 7.19], [5.18, 5.24, 8.27]], "O": [[2.89, 1.31, 2.01], [2.6, 7.29, 1.58], [7.65, 0.85, 10.29], [5.2, 6.04, 2.18], [10.21, 0.12, 0.7], [9.73, 4.18, 8.01], [2.72, 5.97, 7.17], [5.72, 1.88, 8.72], [1.98, 3.32, 3.09], [10.19, 1.31, 6.74], [2.85, 5.56, 3.18]], "Si": [[0.0, 6.65, 10.25], [9.12, 9.47, 6.36], [0.1, 6.04, 5.23], [9.44, 5.85, 7.83], [2.33, 4.52, 6.53], [8.73, 4.28, 4.08], [4.65, 1.07, 4.67], [5.15, 9.32, 3.16], [8.95, 5.38, 1.9], [3.38, 2.48, 6.17], [6.23, 1.35, 7.22], [8.01, 8.49, 1.81], [1.5, 9.23, 9.49], [3.8, 6.76, 2.62], [1.05, 8.67, 4.4], [1.41, 6.61, 7.97], [8.51, 8.45, 9.16], [4.24, 9.43, 0.23], [4.53, 1.18, 1.89], [6.81, 5.18, 8.32], [8.01, 9.52, 4.12], [1.74, 8.67, 1.24], [8.83, 1.6, 5.81], [8.56, 3.02, 8.45], [2.48, 4.36, 4.18], [6.23, 8.66, 9.97], [6.31, 8.85, 7.02], [4.06, 8.71, 5.29], [6.05, 1.02, 10.11], [1.42, 9.34, 6.91], [9.8, 2.52, 2.89], [10.51, 10.44, 2.32], [9.1, 1.28, 0.23], [10.23, 0.54, 8.21], [2.01, 1.7, 3.32], [6.63, 5.97, 3.03], [7.76, 6.54, 5.58]]}}, "density": {"method": "The volume that VASP's r²SCAN+rVV10 gave after the learned potential's quench.", "known_error": "It was 4% from the measured density (root mean square) in 45 oxide glasses and dense films.", "g_per_cm3": 2.74}, "thermal_conductivity": {"method": "Calculated by the harmonic theory of Allen and Feldman, in r²SCAN+rVV10 without spin, by our plane-wave PAW DFT code. That relaxed the cell's atoms again at its volume, to 0.003 eV/Å, and found its force constants by perturbation theory, at 500 eV and Γ. They were interpolated to 4×4×4 wavevectors, with the long-ranged forces of the Born charges. A mode's diffusivity sums its couplings to the others by the heat flux, and we gave that sum's delta function a Gaussian's standard deviation of 1.7 meV, which is four spacings of the lower half of the modes. The modes have Bose–Einstein statistics, and the structure is frozen at every temperature. Anharmonicity, the long free paths of sound waves, any electrons' heat and a film's interfaces are left out.", "known_error": "It usually reads low, and it failed its check on films. For about 55 bulk oxide glasses at room temperature, it gave a median 0.8 of the measured value, and 0.65 to 1.1 for eight in ten. About a quarter of those were measured as diffusivities, which we multiplied by our own heat capacities. For 19 oxide and nitride films the median was 0.8 too, but that range was 0.5 to 1.6, and it predicted the changes between one laboratory's films no better than assuming none. In–Zn and In–Ga–Zn oxides read 0.45 to 0.75, and no oxide of Hf or Zr could be checked. Other temperatures are nearly unchecked, and the cold values can be much lower still, as Si₃N₄'s was at 100 K.", "cautions": ["Some of these results are doubtful; see the notes after them."], "at_300_k_w_per_m_k": 1.16, "along_x_y_and_z_at_300_k_w_per_m_k": [1.14, 1.06, 1.27], "by_temperature_w_per_m_k": {"100 K": 0.444, "150 K": 0.699, "200 K": 0.895, "250 K": 1.04, "300 K": 1.16, "400 K": 1.31, "500 K": 1.4, "600 K": 1.46}, "notes_on_the_results": {"cautions": ["In this cell, halving or doubling the Gaussian changes the value at 100 K by 14%."]}}, "dielectric_response": {"method": "Perturbation theory in r²SCAN+rVV10 by our DFT code, on a shifted 2×2×2 mesh, with the ions' part from the harmonic modes at Γ. One soft mode can dominate that part in a cell.", "known_error": "These weren't themselves checked against measurements. In 356 oxide cells both constants were a median 2% above those of a method in VASP, whose static constant erred by about 25% against measured oxides. That one was 1.6 to 1.8 times too high for five of nine films with much La or Zr, and only 0.4 to 0.6 of the four highest measured constants, those of Nb₂O₅, SrTa₂O₆, LaLuO₃ and a bismuth borate.", "electronic_dielectric_constant": 3.57, "static_dielectric_constant": 7.46, "mean_born_charges_e": {"Mg": 2.1, "N": -2.28, "O": -1.98, "Si": 3.08}}, "run_times": ["r²SCAN+rVV10 relaxation, perturbation theory with a field and Allen–Feldman sums in our DFT code (100 atoms): 457 s on 16 vCPUs (AMD EPYC)."]}